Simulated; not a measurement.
{"material": "amorphous Ti₀.₉Nb₀.₁O₁.₂₅N₀.₅₃ on GaN", "family": "amorphous insulators on GaN and silicon carbide", "design": {"channel": "GaN", "host": "Ti", "guest": "Nb", "share": 0.1, "nitrogen": 0.3}, "what": "one cell of amorphous Ti₀.₉Nb₀.₁O₁.₂₅N₀.₅₃", "formula": "Nb4Ti34N20O48", "method": "Quenched from the melt with the learned potential PET-MAD, which also gave the vibrations, and relaxed with its cell in r²SCAN (our DFT code). The gap with vibrations is from one snapshot, so its difference from the gap at rest is noisy. A gap is at Γ. It passes over one filled level for every 20 anions, and up to as many empty ones that are spread over fewer than ten atoms. The optical permittivity is from r²SCAN in VASP.", "check_against_measurements": {"summary": "Barriers for holes were compared with 18 photoemission values from three groups, mostly of simple oxides on GaN. A change of insulator within one group's values was 0.63 eV off, against 1.03 eV for predicting no change, but among the metal oxides alone it was hardly better than predicting no change. Barriers for electrons failed the same check (1.6 eV off, no better than no change), and oxynitrides, the interface's own dipole and the other properties are unchecked.", "properties": {"barrier for holes": {"bar": "missed, with an error in a change of 0.63 eV, where 0.5 was allowed and predicting no change gives 1.03", "least_change_taken_as_resolved": "0.65 eV"}}, "failed": {"barrier for electrons": "an error in a change of 1.63 eV, against a bar of 0.50 and 1.60 for predicting no change"}}, "known_limit": "Against 12 measured cases on GaN and SiC, ten of this method's conduction edges were within about 0.8 eV, as often high as low. MgO's was about 3 eV too low, and that of an oxide of Al and Ti 1.5 eV too high. So a change in the barrier for electrons between insulators was no better than predicting none.", "caveats": ["By our own rule, a cell is partly crystallised if its cations' strongest Bragg peak is over half a perfect crystal's. Glassy ones have 0.15 to 0.4 of it, and some lie between.", "The hybrid's gaps of these glasses can miss those of real films by about 2 eV either way. Silica's is 9.9 eV against a measured 8.9 (Afanas'ev and Stesmans, 2000), and MgO's barriers on GaN are 2.3 eV for holes and 0.1 for electrons, against a measured 1.2 and 2.8 (Supardan and colleagues, 2019)."], "quench_ps": 15.0, "partly_crystallised": false, "gap_ev": {"r2scan": 2.467, "hse06": 3.383, "dielectric_dependent_pbe0": 3.368, "dielectric_dependent_pbe0_with_vibrations": 3.195}, "cations": {"Nb": {"anions_around": 5.75, "median_bond_angstrom": 1.968}, "Ti": {"anions_around": 5.559, "median_bond_angstrom": 1.972}}, "largest_force_left_ev_angstrom": 0.042, "structure_from_learned_potential": {"lattice_angstrom": [[10.872, 0.0, 0.0], [0.0, 10.872, 0.0], [0.0, 0.0, 10.872]], "sites_fractional": [["Ti", 0.4619, 0.1551, 0.1227], ["O", 0.4197, 0.0141, 0.0344], ["O", 0.1093, 0.1825, 0.8791], ["Ti", 0.375, 0.9361, 0.418], ["O", 0.4586, 0.3371, 0.3781], ["O", 0.0503, 0.9455, 0.3584], ["N", 0.2855, 0.9403, 0.7509], ["Ti", 0.3989, 0.6183, 0.3457], ["O", 0.237, 0.6522, 0.2877], ["O", 0.6172, 0.7655, 0.9514], ["O", 0.8728, 0.0974, 0.4114], ["O", 0.1936, 0.6958, 0.6911], ["O", 0.8419, 0.9545, 0.1612], ["N", 0.8466, 0.5607, 0.5662], ["Ti", 0.6982, 0.9262, 0.5359], ["Nb", 0.1368, 0.0274, 0.793], ["Ti", 0.1558, 0.813, 0.3485], ["O", 0.9984, 0.2412, 0.5625], ["Ti", 0.47, 0.6798, 0.9381], ["Ti", 0.3352, 0.2129, 0.3421], ["N", 0.7944, 0.2279, 0.9489], ["Ti", 0.5354, 0.4281, 0.7734], ["Ti", 0.6864, 0.3541, 0.0017], ["Ti", 0.389, 0.4117, 0.0818], ["O", 0.3525, 0.2777, 0.9519], ["O", 0.5351, 0.0439, 0.7837], ["O", 0.3277, 0.274, 0.181], ["Ti", 0.1787, 0.6243, 0.5432], ["N", 0.7549, 0.4365, 0.1527], ["O", 0.135, 0.4167, 0.8455], ["N", 0.4485, 0.7542, 0.7899], ["O", 0.0655, 0.0268, 0.6366], ["Ti", 0.5832, 0.876, 0.8119], ["Ti", 0.8299, 0.5378, 0.7617], ["N", 0.7453, 0.7828, 0.4373], ["Ti", 0.2571, 0.3007, 0.8263], ["O", 0.6676, 0.2591, 0.3323], ["N", 0.939, 0.5686, 0.9003], ["N", 0.4477, 0.5187, 0.2074], ["Ti", 0.6485, 0.7218, 0.3104], ["Nb", 0.9958, 0.7418, 0.867], ["O", 0.2857, 0.8951, 0.2621], ["Nb", 0.1743, 0.1809, 0.5492], ["Ti", 0.3311, 0.8052, 0.6655], ["Ti", 0.7283, 0.1165, 0.2707], ["Ti", 0.4237, 0.8995, 0.1535], ["O", 0.1383, 0.191, 0.3318], ["Ti", 0.5865, 0.4152, 0.2592], ["N", 0.368, 0.7533, 0.064], ["N", 0.5444, 0.3258, 0.1012], ["Ti", 0.3924, 0.4009, 0.5353], ["Ti", 0.9981, 0.9041, 0.0782], ["Ti", 0.7279, 0.867, 0.0668], ["O", 0.8956, 0.1219, 0.7771], ["Ti", 0.6415, 0.209, 0.5103], ["O", 0.7258, 0.5058, 0.9245], ["N", 0.2628, 0.169, 0.707], ["O", 0.6562, 0.5447, 0.709], ["O", 0.4642, 0.9164, 0.5742], ["O", 0.9709, 0.5456, 0.134], ["N", 0.2535, 0.3176, 0.4876], ["O", 0.0923, 0.7927, 0.1625], ["N", 0.3483, 0.5632, 0.5043], ["N", 0.0616, 0.9108, 0.9086], ["N", 0.4279, 0.0756, 0.2727], ["O", 0.6354, 0.1095, 0.1372], ["N", 0.2631, 0.8088, 0.4843], ["O", 0.9053, 0.7177, 0.7179], ["O", 0.1379, 0.6694, 0.9548], ["Ti", 0.6866, 0.497, 0.5327], ["N", 0.62, 0.5573, 0.3777], ["O", 0.0374, 0.7121, 0.4586], ["Ti", 0.8981, 0.0891, 0.5863], ["O", 0.7399, 0.6981, 0.1632], ["O", 0.8791, 0.2067, 0.2115], ["O", 0.8904, 0.3824, 0.7535], ["O", 0.5631, 0.3825, 0.5929], ["O", 0.3724, 0.3952, 0.7199], ["O", 0.9949, 0.3432, 0.0316], ["O", 0.4798, 0.7707, 0.3452], ["O", 0.595, 0.8695, 0.1776], ["O", 0.641, 0.0409, 0.4121], ["O", 0.2289, 0.5044, 0.0804], ["O", 0.7704, 0.3459, 0.5189], ["Ti", 0.9441, 0.4073, 0.5168], ["Ti", 0.723, 0.1228, 0.8247], ["O", 0.9567, 0.4108, 0.3533], ["N", 0.7259, 0.1075, 0.6256], ["O", 0.714, 0.9727, 0.9128], ["N", 0.8785, 0.7778, 0.9951], ["Ti", 0.2221, 0.6791, 0.1106], ["O", 0.4651, 0.5067, 0.9234], ["Ti", 0.409, 0.0634, 0.6669], ["Ti", 0.8889, 0.7348, 0.5365], ["Ti", 0.0796, 0.4916, 0.983], ["Nb", 0.0111, 0.097, 0.2834], ["N", 0.2873, 0.0686, 0.4754], ["O", 0.488, 0.1739, 0.5674], ["O", 0.8679, 0.9152, 0.5781], ["O", 0.0853, 0.4909, 0.5702], ["Ti", 0.8292, 0.5936, 0.0512], ["O", 0.606, 0.2938, 0.8333], ["O", 0.0625, 0.0532, 0.1236], ["Ti", 0.9113, 0.3808, 0.1912], ["Ti", 0.9462, 0.2648, 0.8731], ["O", 0.67, 0.8389, 0.6821]]}, "structure_after_r2scan": {"lattice_angstrom": [[11.045, 0.136, 0.208], [0.136, 10.913, 0.186], [0.208, 0.186, 10.77]], "sites_fractional": [["Ti", 0.485, 0.138, 0.137], ["O", 0.4438, 0.0053, 0.0476], ["O", 0.1083, 0.1801, 0.8844], ["Ti", 0.3656, 0.9311, 0.4179], ["O", 0.4664, 0.3279, 0.3781], ["O", 0.0487, 0.942, 0.3528], ["N", 0.2674, 0.9348, 0.7438], ["Ti", 0.394, 0.6145, 0.3369], ["O", 0.2336, 0.6474, 0.2841], ["O", 0.6117, 0.7754, 0.962], ["O", 0.8858, 0.1051, 0.4117], ["O", 0.1938, 0.6859, 0.6963], ["O", 0.8473, 0.9512, 0.1557], ["N", 0.8412, 0.5668, 0.5656], ["Ti", 0.6988, 0.9242, 0.5394], ["Nb", 0.1239, 0.0297, 0.7893], ["Ti", 0.1529, 0.8092, 0.3445], ["O", 0.9942, 0.2467, 0.5627], ["Ti", 0.4819, 0.6758, 0.9392], ["Ti", 0.3477, 0.2052, 0.3493], ["N", 0.8035, 0.2451, 0.9531], ["Ti", 0.5309, 0.4202, 0.7694], ["Ti", 0.6892, 0.3683, 0.0002], ["Ti", 0.393, 0.3974, 0.0795], ["O", 0.3449, 0.2867, 0.9475], ["O", 0.4961, 0.0372, 0.7842], ["O", 0.3442, 0.2576, 0.1833], ["Ti", 0.1783, 0.6246, 0.545], ["N", 0.7538, 0.4398, 0.1496], ["O", 0.1233, 0.4092, 0.8405], ["N", 0.446, 0.7616, 0.7991], ["O", 0.0585, 0.0288, 0.6298], ["Ti", 0.5726, 0.8921, 0.8247], ["Ti", 0.8277, 0.544, 0.76], ["N", 0.7345, 0.7818, 0.4438], ["Ti", 0.2503, 0.2974, 0.8235], ["O", 0.679, 0.2669, 0.3368], ["N", 0.9419, 0.5684, 0.8954], ["N", 0.4428, 0.5086, 0.205], ["Ti", 0.6477, 0.725, 0.3113], ["Nb", 0.994, 0.7392, 0.8608], ["O", 0.2845, 0.8948, 0.2579], ["Nb", 0.167, 0.1864, 0.5427], ["Ti", 0.3258, 0.7994, 0.671], ["Ti", 0.7433, 0.126, 0.2813], ["Ti", 0.4292, 0.8773, 0.1601], ["O", 0.1443, 0.1856, 0.3293], ["Ti", 0.5838, 0.417, 0.2591], ["N", 0.3712, 0.7428, 0.0667], ["N", 0.5509, 0.3206, 0.0997], ["Ti", 0.3901, 0.3951, 0.5337], ["Ti", 0.999, 0.9, 0.0753], ["Ti", 0.7316, 0.8752, 0.0674], ["O", 0.9061, 0.1307, 0.7835], ["Ti", 0.6403, 0.2184, 0.5185], ["O", 0.7269, 0.5278, 0.9257], ["N", 0.2504, 0.1693, 0.7008], ["O", 0.6497, 0.5378, 0.7095], ["O", 0.4508, 0.9074, 0.5683], ["O", 0.9697, 0.5438, 0.1298], ["N", 0.2568, 0.3157, 0.4779], ["O", 0.0938, 0.7881, 0.1606], ["N", 0.3439, 0.5567, 0.4994], ["N", 0.0546, 0.9073, 0.9016], ["N", 0.4401, 0.0625, 0.2904], ["O", 0.6518, 0.1023, 0.1512], ["N", 0.2542, 0.8005, 0.4838], ["O", 0.9051, 0.7221, 0.7117], ["O", 0.1344, 0.6684, 0.9538], ["Ti", 0.6839, 0.5034, 0.5319], ["N", 0.6128, 0.5562, 0.3728], ["O", 0.035, 0.7113, 0.4552], ["Ti", 0.8962, 0.0927, 0.5852], ["O", 0.7487, 0.6993, 0.1717], ["O", 0.8894, 0.207, 0.2076], ["O", 0.8923, 0.3918, 0.7478], ["O", 0.5596, 0.3829, 0.5875], ["O", 0.3687, 0.3905, 0.717], ["O", 0.001, 0.3443, 0.0354], ["O", 0.4713, 0.7662, 0.3326], ["O", 0.6035, 0.8661, 0.1868], ["O", 0.6578, 0.0511, 0.4237], ["O", 0.2315, 0.4996, 0.0731], ["O", 0.7686, 0.3568, 0.522], ["Ti", 0.9419, 0.4137, 0.5193], ["Ti", 0.7406, 0.1397, 0.8313], ["O", 0.9522, 0.4119, 0.3525], ["N", 0.7303, 0.1254, 0.6383], ["O", 0.7048, 0.9887, 0.9165], ["N", 0.8758, 0.7785, 0.9908], ["Ti", 0.2221, 0.6714, 0.1058], ["O", 0.475, 0.5004, 0.9201], ["Ti", 0.3909, 0.059, 0.6566], ["Ti", 0.8862, 0.7353, 0.5322], ["Ti", 0.0814, 0.4934, 0.9826], ["Nb", 0.0223, 0.0971, 0.2751], ["N", 0.2825, 0.0654, 0.4801], ["O", 0.486, 0.1719, 0.5679], ["O", 0.862, 0.9181, 0.5714], ["O", 0.0812, 0.4925, 0.5634], ["Ti", 0.8296, 0.5997, 0.0489], ["O", 0.6161, 0.2938, 0.8326], ["O", 0.0676, 0.0455, 0.1157], ["Ti", 0.9087, 0.3838, 0.1923], ["Ti", 0.9575, 0.2773, 0.8758], ["O", 0.6615, 0.8537, 0.6929]]}, "run_times": ["r²SCAN and HSE06 on the channel's crystal in our DFT code (4 atoms): 11 s on 16 vCPUs (Intel Xeon).", "melt, quench and vibrations of the glass with PET-MAD, 6 runs (106 atoms): 1,038 to 2,767 s each on 4 vCPUs (AMD EPYC, Intel Xeon).", "r²SCAN relaxation of the glass in our DFT code, 6 runs (106 atoms): 136 to 566 s each on 16 vCPUs (AMD EPYC, Intel Xeon).", "levels of the glass in our DFT code, once with HSE06 and twice with dielectric-dependent PBE0, 6 runs (106 atoms): 276 to 607 s each on 16 vCPUs (AMD EPYC, Intel Xeon).", "melt and quench of the insulator on the channel with PET-MAD, 10 runs (287 atoms): 681 to 1,826 s each on 16 vCPUs (AMD EPYC, Intel Xeon).", "r²SCAN relaxation of the stack in our DFT code, 10 runs (377 atoms): 422 to 1,109 s each on 16 vCPUs (AMD EPYC, Intel Xeon)."]}